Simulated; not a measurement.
{"formula": "La(SO4)(OH)", "space_group": "P2_1/c", "property": "band gap", "method": {"name": "HSE06, without phonons or spin–orbit coupling, but for the values that name the coupling", "program": "dft"}, "notes": ["Coordinates of k are in the reciprocal axes of the conventional cell."], "values": {"band_gap_eV": 7.26, "gap_type": "indirect", "valence_top_at": "zone-boundary point k = (0.5, 0.5, −0.5)", "conduction_bottom_at": "Γ", "least_direct_gap_eV": 7.45, "least_direct_gap_at": "zone-boundary point k = (0.5, 0.5, −0.5)", "band_gap_with_spin_orbit_eV": 7.24}, "measured": ["Measured: optical gap 5.18 eV (powder, direct-gap extrapolation, UV-vis absorption).", "Measured: optical gap 5.18 eV (powder, direct-gap Tauc exponent, UV-vis absorption)."], "structure": {"cell": {"a": 4.555, "b": 12.678, "c": 7.185, "beta": 111.21}, "sites": [["La", "4e", 0.1601, 0.0666, 0.3018], ["H", "4e", 0.2101, 0.6537, 0.968], ["S", "4e", 0.4004, 0.144, 0.8858], ["O", "4e", 0.1958, 0.0696, 0.9483], ["O", "4e", 0.225, 0.2424, 0.8151], ["O", "4e", 0.2364, 0.5865, 0.037], ["O", "4e", 0.3119, 0.665, 0.4427], ["O", "4e", 0.4677, 0.094, 0.7198]], "relaxed_in": "r²SCAN", "starting_structure": "a guess, made by putting other elements into another crystal's structure, and relaxing or resizing it with learned potentials"}, "ground_state": {"method": "r²SCAN", "program": "dft", "energy_above_hull_meV_per_atom": 0, "band_gap_eV": 5.34, "magnetic_order": "none"}, "notes_on_the_results": {"notes": ["The gap with spin–orbit coupling is HSE06's, less the 0.02 eV that the coupling takes from the gap in r²SCAN on this structure."], "on_the_method": {"known_error": "In our tests on 19 crystals other than halides to which it gave over 6 eV, HSE06 missed the measured gap, mostly an edge of absorption, by 0.65 eV on average, and was usually too narrow."}}, "run_times": {"this_property": ["HSE06 single point with band energies (32 atoms, 12 k-points, bands at 4 k-points): 15 s on 16 vCPUs (Intel Xeon).", "r²SCAN+SOC single point with band energies (32 atoms, 24 k-points, with a search for the band edges over many further k-points): 25 s on 16 vCPUs (Intel Xeon).", "Together these used 11 vCPU-minutes.", "Of these, the runs added for a study of the band edges with spin–orbit coupling (methods run: r²SCAN+SOC) used 6.7 vCPU-minutes.", "A calculation may also rest on runs that weren't added for it."]}}